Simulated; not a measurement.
{"formula": "PuBO3", "space_group": "P2_1/m", "property": "Bader charges", "method": {"name": "r²SCAN+U (U = 1 eV on Pu), with Bader's analysis of the density", "program": "our DFT code", "known_error": "In our tests on over 100 crystals, our DFT code's and VASP's mean charges of an element differed by 0.01 e in the median, and by about 0.3 e at most, in perchlorates, where our DFT code's match a calculation with all the electrons."}, "notes": ["A Bader charge is not an oxidation state: in a salt it's usually smaller, and in an alloy it also counts how the atoms share the space.", "Our own script averages the atoms' charges, and gives any maximum of the density on a bond between two like atoms of a non-metal or metalloid to those atoms.", "The values leave out spin–orbit coupling.", "The remaining notes are on the crystal's structure and ground state.", "With spin–orbit coupling a gap in r²SCAN+U is usually too narrow, so it needn't be nearer the real one than the gap without.", "r²SCAN+U can choose the wrong magnetic order, or give one to a crystal that really has none."], "caution": "The crystal's structure or ground state is in some doubt; see the notes after the results.", "structure": {"cell": {"a": 4.096, "b": 5.019, "c": 6.208, "beta": 106.83}, "sites": [["Pu", "2e", 0.1257, 0.25, 0.2741], ["B", "2e", 0.4991, 0.25, 0.7575], ["O", "2e", 0.8323, 0.25, 0.8874], ["O", "4f", 0.3444, 0.0136, 0.6755]], "relaxed_in": "r²SCAN+U (U = 1 eV on Pu)", "starting_structure": "a calculated one, made by putting other elements into a structure from the Materials Project or the Crystallography Open Database and relaxing it with the learned potential PET-OMat"}, "values": {"mean_charges_e": {"Pu": 2.23, "B": 2.4, "O": -1.54}, "mean_basin_volumes_Å3": {"Pu": 17.8, "B": 1.6, "O": 13.9}}, "ground_state": {"method": "r²SCAN+U", "program": "our DFT code", "energy_above_hull_meV_per_atom": 29, "magnetic_order": "antiferromagnetic", "kind_of_order_is_decided_in_this_method": false}, "notes_on_the_results": {"notes": ["The remaining notes are on the crystal's structure and ground state.", "The crystal lies 29 meV per atom above another structure of this formula, one from OQMD in space group Cmcm.", "The ground state's moments on plutonium are the spins alone, without the orbital moments that spin–orbit coupling brings. The real moments on plutonium, and their order, may be quite different, or they may vanish.", "The magnetic order is undecided, since the lowest states are too close to rank with confidence.", "The gap depends on the order: in r²SCAN+U and on the same k-points, another state, with a net moment of 5.0 μB per formula unit, has a gap that is 0.19 eV narrower."]}, "run_times": {"this_property": ["Our DFT code, r²SCAN+U single point with Bader charges (10 atoms, 320 k-points, spin-polarised): 43 s on 16 vCPUs (Intel Xeon)."]}}